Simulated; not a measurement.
{"material": "amorphous Ge₂₅Sb₅Te₅₃S₁₇", "nominal_atomic_percent": {"Ge": 25.0, "S": 17.0, "Sb": 5.0, "Te": 53.0}, "how_its_cells_were_made": "A learned potential (a NEP) cooled 6 melts of about 100 atoms (starting temperature 1200 K) at 0.7 K/ps, under 0.3 GPa, and another, PET-MAD, annealed them. VASP, in r²SCAN+rVV10 without spin, then relaxed each glass's atoms and volume at 0 K. The melts were cooled under a load, which was chosen to bring six trial glasses near their measured densities. So fast a quench leaves more disorder than a real glass has, and the composition may really crystallise or unmix.", "cell": "Number 1 of 6. One cell's values scatter about the glass's.", "atoms_in_the_cell": {"Ge": 25, "S": 17, "Sb": 4, "Te": 52}, "structure": {"method": "A learned potential's quench, last relaxed in r²SCAN+rVV10 by our DFT code.", "cubic_cell_side_angstrom": 14.824, "positions_angstrom": {"Ge": [[11.34, 2.85, 11.45], [4.76, 0.85, 14.71], [12.83, 12.64, 0.09], [11.29, 8.51, 9.58], [14.41, 1.3, 8.37], [10.9, 10.39, 12.62], [13.97, 9.29, 13.78], [13.11, 5.52, 4.66], [12.2, 5.81, 10.19], [12.47, 10.09, 6.66], [13.92, 5.89, 2.35], [2.44, 3.32, 1.85], [6.76, 11.72, 3.13], [11.21, 2.86, 8.95], [8.15, 8.9, 0.7], [7.57, 1.13, 8.86], [13.07, 2.4, 3.27], [4.8, 6.57, 9.14], [4.29, 9.73, 9.67], [1.97, 11.13, 13.58], [9.94, 12.61, 4.8], [11.59, 13.95, 1.78], [6.76, 0.06, 4.02], [7.78, 1.53, 12.75], [0.02, 8.4, 4.84]], "S": [[9.71, 8.65, 2.22], [13.36, 7.68, 9.91], [10.14, 6.73, 10.29], [12.3, 6.43, 0.96], [10.68, 10.49, 10.37], [12.37, 4.66, 8.28], [10.86, 8.69, 7.4], [12.88, 9.46, 4.56], [13.5, 3.38, 5.23], [6.64, 2.08, 14.64], [11.96, 8.52, 13.09], [11.98, 12.33, 12.85], [12.22, 1.14, 7.89], [12.77, 4.55, 11.92], [10.64, 12.14, 2.72], [0.09, 10.81, 12.4], [14.42, 6.6, 6.12]], "Sb": [[4.92, 5.98, 2.44], [10.08, 6.17, 2.06], [7.23, 7.95, 11.78], [6.1, 12.58, 7.71]], "Te": [[8.27, 10.66, 5.02], [5.95, 7.7, 4.41], [0.97, 3.5, 7.41], [3.24, 4.29, 14.36], [4.73, 4.7, 7.36], [7.02, 5.83, 6.13], [5.82, 9.87, 1.52], [5.35, 13.2, 14.24], [8.85, 3.2, 7.92], [0.78, 14.33, 6.89], [9.27, 3.7, 12.74], [3.28, 12.96, 12.22], [0.08, 1.29, 10.9], [6.34, 8.6, 8.45], [6.39, 2.58, 4.81], [13.31, 14.69, 3.62], [2.55, 7.8, 9.59], [14.5, 10.42, 8.24], [5.83, 5.56, 11.29], [3.04, 8.7, 13.51], [1.83, 12.83, 0.94], [3.52, 0.98, 2.24], [2.15, 1.61, 5.55], [5.45, 0.57, 7.4], [9.1, 13.83, 8.9], [3.1, 10.29, 3.38], [11.8, 12.55, 6.58], [3.44, 11.95, 8.59], [7.18, 12.49, 10.35], [9.4, 14.36, 12.9], [6.96, 4.05, 2.54], [10.42, 1.2, 0.64], [1.57, 10.15, 6.13], [6.0, 1.51, 10.89], [14.59, 3.46, 1.31], [14.8, 14.3, 14.35], [4.86, 12.99, 4.42], [0.88, 7.81, 2.42], [2.89, 1.81, 13.16], [0.55, 7.15, 13.84], [9.1, 0.18, 5.17], [1.05, 12.11, 3.78], [8.6, 10.77, 13.78], [2.51, 3.76, 9.58], [10.62, 6.16, 4.84], [10.62, 2.97, 2.84], [12.34, 0.49, 11.83], [13.5, 10.43, 1.23], [5.34, 10.11, 12.11], [7.32, 6.72, 14.41], [7.57, 13.79, 1.69], [2.92, 4.65, 4.02]]}}, "density": {"method": "The volume that VASP's r²SCAN+rVV10 gave after the learned potential's quench.", "known_error": "It was about 4% under the measured density in 32 chalcogenide glasses and films.", "g_per_cm3": 4.83}, "thermal_conductivity": {"method": "Calculated by the harmonic theory of Allen and Feldman, in r²SCAN+rVV10 without spin, by our plane-wave PAW DFT code. That relaxed the cell's atoms again at its volume, to 0.003 eV/Å, and found its force constants by perturbation theory, at 300 eV and Γ. They were interpolated to 4×4×4 wavevectors, with the long-ranged forces of the Born charges. A mode's diffusivity sums its couplings to the others by the heat flux, and we gave that sum's delta function a Gaussian's standard deviation of 0.37 meV, which is four spacings of the lower half of the modes. The modes have Bose–Einstein statistics, and the structure is frozen at every temperature. Anharmonicity, the long free paths of sound waves, any electrons' heat and a film's interfaces are left out.", "known_error": "It usually reads low, and it failed its check on changes. For about 35 chalcogenide glasses and films at room temperature, it gave a median of about 0.75 of the measured value, and 0.6 to 1.15 for eight in ten. Most bulk selenides read about 0.7, as did Ge₂Sb₂Te₅, the best-measured film, while one laboratory's films and two Te-rich glasses mostly read high. It followed the changes among bulk Ge–Ga–Se glasses, but among like tellurides it did worse than assuming none. Other temperatures are unchecked, and many such glasses soften or crystallise below 600 K.", "at_300_k_w_per_m_k": 0.122, "along_x_y_and_z_at_300_k_w_per_m_k": [0.113, 0.129, 0.123], "by_temperature_w_per_m_k": {"100 K": 0.112, "150 K": 0.118, "200 K": 0.12, "250 K": 0.121, "300 K": 0.122, "400 K": 0.122, "500 K": 0.123, "600 K": 0.123}}, "dielectric_response": {"method": "Perturbation theory in r²SCAN+rVV10 by our DFT code, on one shifted k-point, with the ions' part from the harmonic modes at Γ. One soft mode can dominate that part in a cell.", "known_error": "These weren't checked against measurements, and defect levels in a quenched cell's gap can inflate them. In 99 chalcogenide cells the electronic constant was a median 6% above that of a method in VASP, and the static one 9%. In this cell, the program warned that the k-points may be too few for this response.", "electronic_dielectric_constant": 11.8, "static_dielectric_constant": 20.5, "mean_born_charges_e": {"Ge": 2.3, "S": -1.93, "Sb": 2.59, "Te": -0.67}}, "run_times": ["r²SCAN+rVV10 relaxation, perturbation theory with a field and Allen–Feldman sums in our DFT code (98 atoms): 1,137 s on 16 vCPUs (AMD EPYC)."]}